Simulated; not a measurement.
{"material": "monolayer WSi₂N₄ on graphite", "family": "contacts to monolayer semiconductors", "design": {"channel": "WSi2N4", "contact": "graphite", "face": null}, "system": "monolayer WSi₂N₄ on graphite", "channel": "WSi₂N₄", "contact": "graphite", "contact_structure": "Bernal", "contact_face": "(0001)", "method": "One unstrained sheet on a slab of the contact, relaxed in r²SCAN+rVV10 by our DFT code, with 0.1 eV of Gaussian smearing, from a structure that the learned potential PET-MAD had chosen and relaxed. The free sheet's HSE06 band edges, with spin–orbit shifts from r²SCAN in VASP, are placed by the electrostatic potential at the sheet's innermost atoms. The values are the cells' weighted mean.", "check_against_measurements": {"summary": "Against published spectra of 18 monolayers on clean conductors (such as those of Bruix et al.), hole barriers were 0.20 eV off (root mean square, and 0.64 at worst), and the change from one channel to another 0.13 eV off, while three monolayer transistors' electron barriers (Xing et al. and Liu et al.) were 0.16 to 0.63 eV under the calculated ones. The change from one contact to another is much less sure: in those spectra it was 0.23 eV off, no better than predicting no change (0.20), and in devices, mostly of thicker flakes that were calculated as one sheet, it was 0.34 eV off against 0.42, a gain that rests on one laboratory's series, with only 5 of 14 large calculated changes measured at half their size or more. One more measured contact gave no result, as its relaxation didn't settle. A later comparison, with one spectrum each of MoSSe, WSSe, PtTe₂, phosphorene, arsenene and PbI₂ (such as that of Sakano et al.), was worse: their hole barriers were 0.38 eV off (0.73 for phosphorene), and a change of channel 0.41 eV, against 0.73 for predicting none. Beyond those, only the dichalcogenides of Mo and W, PtSe₂, InSe and GaSe were compared. The other properties, the metallic compounds and most of the other contacts weren't.", "properties": {"electron barrier": {"bar": "missed, with an error of 0.23 eV in a change of contact in spectra, against 0.20 for predicting no change, though it met the bar in devices and, over all the spectra, for a change of channel", "least_change_taken_as_resolved": "0.45 eV"}, "hole barrier": {"bar": "missed, with an error of 0.23 eV in a change of contact in spectra, against 0.20 for predicting no change, though it met the bar in devices and, over all the spectra, for a change of channel", "least_change_taken_as_resolved": "0.45 eV"}}, "failed": {"a barrier's change between two contacts, against spectra": "an error in a change of 0.23 eV, against a bar of 0.40 and 0.20 for predicting no change, though it beat that against devices"}}, "limits": "This is an ideal, clean and static contact to an undoped sheet, unlike a metal that is evaporated straight onto one. The free sheet's edges are moved rigidly, which leaves out the contact's screening of the gap and the mixing of their states. Barriers read from transistors can be far lower. Only pure Fe, Co and Ni have spin, and no charge density wave is looked for, though a contact's free top layer can relax into one. The sheet can shift one thin slab's work function by up to about 0.3 eV.", "definitions": "The electron barrier is the sheet's conduction edge less the Fermi level, and the hole barrier the Fermi level less its valence edge. The spacing is between the two facing planes of atoms. The work of separation parts the two without letting either relax.", "free_sheet": {"structure": "MoSi₂N₄ type (α₁)", "lattice_A": [2.892, 2.892], "ionisation_energy_eV": 5.548, "electron_affinity_eV": 2.854}, "values": {"electron_barrier_eV": 1.597, "hole_barrier_eV": 1.097, "work_function_of_slab_underside_eV": 4.311, "vacuum_level_change_on_adding_sheet_eV": 0.145, "rigid_work_of_separation_J_per_m2": 0.365, "spacing_between_outer_planes_A": 3.295}, "cells": [{"contact_thickness": "3 layers", "contact_strains": [0.0201, 0.0201], "area_A2": 21.73, "weight": 0.498, "values": {"electron_barrier_eV": 1.766, "hole_barrier_eV": 0.928, "work_function_of_slab_underside_eV": 4.491, "vacuum_level_change_on_adding_sheet_eV": 0.136, "rigid_work_of_separation_J_per_m2": 0.355, "spacing_between_outer_planes_A": 3.307}, "largest_force_eV_per_A": 0.009, "structure_from_learned_potential": {"cell_A": [[0.0, 5.009, 0.0], [-4.338, -2.504, 0.0], [0.0, 0.0, 31.906]], "symbols": ["W", "N", "Si", "N", "N", "Si", "N", "W", "N", "Si", "N", "N", "Si", "N", "W", "N", "Si", "N", "N", "Si", "N", "C", "C", "C", "C", "C", "C", "C", "C", "C", "C", "C", "C", "C", "C", "C", "C", "C", "C", "C", "C", "C", "C", "C", "C"], "positions_A": [[-2.902, 0.057, 21.401], [-2.902, 1.727, 22.672], [-2.902, 1.724, 24.398], [-1.456, 0.889, 24.906], [-2.902, 1.727, 20.131], [-2.902, 1.726, 18.405], [-1.456, 0.891, 17.902], [-0.01, 0.058, 21.402], [-0.01, 1.727, 22.672], [-0.01, 1.724, 24.398], [1.436, 0.889, 24.906], [-0.01, 1.727, 20.131], [-0.01, 1.726, 18.405], [1.436, 0.891, 17.9], [-1.456, 2.562, 21.402], [-1.456, 4.232, 22.672], [-1.456, 4.228, 24.398], [-0.01, 3.394, 24.906], [-1.456, 4.231, 20.131], [-1.456, 4.23, 18.405], [-0.01, 3.396, 17.9], [0.032, 2.525, 14.411], [-2.137, 1.273, 14.41], [0.032, 0.021, 14.411], [-2.137, -1.232, 14.411], [-3.583, 1.273, 14.411], [-1.414, 2.525, 14.411], [-3.583, -1.231, 14.411], [-1.414, 0.021, 14.41], [0.0, 2.504, 10.684], [-2.169, 1.252, 10.684], [0.0, 0.0, 10.684], [-2.169, -1.252, 10.684], [-2.892, 0.0, 10.684], [-0.723, 1.252, 10.684], [-2.892, 2.504, 10.684], [-0.723, 3.757, 10.684], [0.0, 2.504, 7.0], [-2.169, 1.252, 7.0], [0.0, 0.0, 7.0], [-2.169, -1.252, 7.0], [-3.615, 1.252, 7.0], [-1.446, 2.504, 7.0], [-3.615, -1.252, 7.0], [-1.446, 0.0, 7.0]]}, "structure_after_dft": {"cell_A": [[0.0, 5.009, 0.0], [-4.338, -2.504, 0.0], [0.0, 0.0, 31.906]], "symbols": ["W", "N", "Si", "N", "N", "Si", "N", "W", "N", "Si", "N", "N", "Si", "N", "W", "N", "Si", "N", "N", "Si", "N", "C", "C", "C", "C", "C", "C", "C", "C", "C", "C", "C", "C", "C", "C", "C", "C", "C", "C", "C", "C", "C", "C", "C", "C"], "positions_A": [[-2.914, 0.043, 21.132], [-2.914, 1.713, 22.383], [-2.914, 1.713, 24.117], [-1.468, 0.878, 24.611], [-2.914, 1.713, 19.882], [-2.914, 1.713, 18.148], [-1.468, 0.878, 17.656], [-0.022, 0.043, 21.132], [-0.022, 1.713, 22.383], [-0.022, 1.713, 24.117], [1.424, 0.878, 24.611], [-0.022, 1.713, 19.882], [-0.022, 1.713, 18.148], [1.424, 0.878, 17.656], [-1.468, 2.548, 21.132], [-1.468, 4.217, 22.383], [-1.468, 4.217, 24.117], [-0.022, 3.382, 24.611], [-1.468, 4.217, 19.882], [-1.468, 4.217, 18.148], [-0.023, 3.383, 17.656], [0.04, 2.523, 14.348], [-2.129, 1.271, 14.348], [0.04, 0.019, 14.35], [-2.128, -1.233, 14.349], [-3.574, 1.271, 14.349], [-1.406, 2.523, 14.35], [-3.575, -1.233, 14.349], [-1.406, 0.018, 14.349], [0.0, 2.504, 10.996], [-2.169, 1.252, 10.996], [0.0, 0.0, 10.996], [-2.169, -1.252, 10.996], [-2.892, 0.0, 10.996], [-0.723, 1.252, 10.996], [-2.892, 2.504, 10.996], [-0.723, 3.757, 10.996], [0.0, 2.504, 7.631], [-2.169, 1.252, 7.631], [0.0, 0.0, 7.631], [-2.169, -1.252, 7.631], [-3.615, 1.252, 7.631], [-1.446, 2.504, 7.631], [-3.615, -1.252, 7.631], [-1.446, 0.0, 7.631]]}}, {"contact_thickness": "3 layers", "contact_strains": [-0.0199, -0.0199], "area_A2": 65.18, "weight": 0.502, "values": {"electron_barrier_eV": 1.429, "hole_barrier_eV": 1.265, "work_function_of_slab_underside_eV": 4.133, "vacuum_level_change_on_adding_sheet_eV": 0.153, "rigid_work_of_separation_J_per_m2": 0.375, "spacing_between_outer_planes_A": 3.283}, "largest_force_eV_per_A": 0.011, "structure_from_learned_potential": {"cell_A": [[8.676, 0.0, 0.0], [-4.338, 7.513, 0.0], [0.0, 0.0, 32.036]], "symbols": ["W", "N", "Si", "N", "N", "Si", "N", "W", "N", "Si", "N", "N", "Si", "N", "W", "N", "Si", "N", "N", "Si", "N", "W", "N", "Si", "N", "N", "Si", "N", "W", "N", "Si", "N", "N", "Si", "N", "W", "N", "Si", "N", "N", "Si", "N", "W", "N", "Si", "N", "N", "Si", "N", "W", "N", "Si", "N", "N", "Si", "N", "W", "N", "Si", "N", "N", "Si", "N", "C", "C", "C", "C", "C", "C", "C", "C", "C", "C", "C", "C", "C", "C", "C", "C", "C", "C", "C", "C", "C", "C", "C", "C", "C", "C", "C", "C", "C", "C", "C", "C", "C", "C", "C", "C", "C", "C", "C", "C", "C", "C", "C", "C", "C", "C", "C", "C", "C", "C", "C", "C", "C", "C", "C", "C", "C", "C", "C", "C", "C", "C", "C", "C", "C", "C", "C", "C", "C", "C", "C", "C", "C", "C", "C", "C", "C", "C"], "positions_A": [[-0.361, 0.937, 21.531], [-0.362, 2.606, 22.801], [-0.363, 2.603, 24.528], [1.083, 1.768, 25.036], [-0.36, 2.607, 20.26], [-0.358, 2.608, 18.537], [1.088, 1.774, 18.028], [-1.807, 3.441, 21.531], [-1.808, 5.11, 22.801], [-1.809, 5.107, 24.527], [-0.363, 4.273, 25.036], [-1.806, 5.112, 20.259], [-1.804, 5.113, 18.535], [-0.358, 4.278, 18.027], [-3.253, 5.946, 21.531], [-3.254, 7.615, 22.801], [-3.255, 7.611, 24.527], [-1.809, 6.777, 25.035], [-3.252, 7.616, 20.259], [-3.25, 7.617, 18.536], [-1.804, 6.783, 18.026], [2.531, 0.937, 21.531], [2.529, 2.606, 22.802], [2.528, 2.602, 24.528], [3.975, 1.768, 25.036], [2.531, 2.607, 20.26], [2.534, 2.608, 18.537], [3.979, 1.774, 18.027], [1.085, 3.442, 21.531], [1.084, 5.111, 22.801], [1.082, 5.107, 24.528], [2.529, 4.273, 25.036], [1.086, 5.112, 20.26], [1.088, 5.113, 18.536], [2.534, 4.278, 18.028], [-0.361, 5.946, 21.531], [-0.362, 7.615, 22.801], [-0.364, 7.611, 24.528], [1.083, 6.777, 25.036], [-0.361, 7.616, 20.26], [-0.358, 7.617, 18.537], [1.088, 6.783, 18.027], [5.423, 0.937, 21.531], [5.422, 2.605, 22.802], [5.421, 2.602, 24.527], [6.867, 1.768, 25.036], [5.422, 2.607, 20.26], [5.425, 2.608, 18.535], [6.872, 1.774, 18.028], [3.977, 3.441, 21.531], [3.976, 5.11, 22.802], [3.975, 5.107, 24.528], [5.421, 4.272, 25.036], [3.977, 5.111, 20.261], [3.98, 5.113, 18.539], [5.425, 4.278, 18.028], [2.531, 5.946, 21.531], [2.53, 7.615, 22.802], [2.529, 7.611, 24.527], [3.975, 6.777, 25.036], [2.531, 7.616, 20.26], [2.534, 7.617, 18.536], [3.98, 6.782, 18.028], [0.237, -0.011, 14.487], [2.573, 0.567, 14.506], [0.904, 2.301, 14.485], [-0.764, 4.034, 14.475], [-2.432, 5.768, 14.495], [4.91, 1.145, 14.494], [3.24, 2.879, 14.495], [1.572, 4.612, 14.479], [-0.096, 6.346, 14.493], [7.245, 1.723, 14.472], [5.576, 3.456, 14.487], [3.908, 5.19, 14.483], [2.24, 6.924, 14.482], [3.574, 6.539, 14.48], [-2.766, 7.116, 14.499], [-0.096, 1.338, 14.48], [6.911, 3.071, 14.475], [5.243, 4.805, 14.488], [3.908, 0.181, 14.501], [2.239, 1.915, 14.499], [0.571, 3.649, 14.476], [-1.097, 5.383, 14.489], [6.244, 0.76, 14.482], [4.575, 2.493, 14.494], [2.907, 4.227, 14.482], [1.239, 5.961, 14.483], [0.0, 0.0, 10.772], [2.336, 0.578, 10.772], [0.667, 2.312, 10.772], [-1.001, 4.046, 10.772], [-2.669, 5.779, 10.772], [4.672, 1.156, 10.772], [3.003, 2.89, 10.772], [1.335, 4.624, 10.772], [-0.334, 6.357, 10.772], [7.007, 1.734, 10.772], [5.339, 3.468, 10.772], [3.67, 5.202, 10.772], [2.002, 6.935, 10.772], [7.341, 0.385, 10.772], [1.001, 0.963, 10.772], [-0.667, 2.697, 10.772], [-2.336, 4.431, 10.772], [4.672, 6.165, 10.772], [3.337, 1.541, 10.772], [1.668, 3.275, 10.772], [0.0, 5.009, 10.772], [-1.668, 6.743, 10.772], [5.672, 2.119, 10.772], [4.004, 3.853, 10.772], [2.336, 5.587, 10.772], [0.667, 7.321, 10.772], [0.0, 0.0, 7.0], [2.336, 0.578, 7.0], [0.667, 2.312, 7.0], [-1.001, 4.046, 7.0], [-2.669, 5.779, 7.0], [4.672, 1.156, 7.0], [3.003, 2.89, 7.0], [1.335, 4.624, 7.0], [-0.334, 6.357, 7.0], [7.007, 1.734, 7.0], [5.339, 3.468, 7.0], [3.67, 5.202, 7.0], [2.002, 6.935, 7.0], [3.337, 6.55, 7.0], [-3.003, 7.128, 7.0], [-0.334, 1.348, 7.0], [6.674, 3.082, 7.0], [5.005, 4.816, 7.0], [3.67, 0.193, 7.0], [2.002, 1.926, 7.0], [0.334, 3.66, 7.0], [-1.335, 5.394, 7.0], [6.006, 0.771, 7.0], [4.338, 2.504, 7.0], [2.669, 4.238, 7.0], [1.001, 5.972, 7.0]]}, "structure_after_dft": {"cell_A": [[8.676, 0.0, 0.0], [-4.338, 7.513, 0.0], [0.0, 0.0, 32.036]], "symbols": ["W", "N", "Si", "N", "N", "Si", "N", "W", "N", "Si", "N", "N", "Si", "N", "W", "N", "Si", "N", "N", "Si", "N", "W", "N", "Si", "N", "N", "Si", "N", "W", "N", "Si", "N", "N", "Si", "N", "W", "N", "Si", "N", "N", "Si", "N", "W", "N", "Si", "N", "N", "Si", "N", "W", "N", "Si", "N", "N", "Si", "N", "W", "N", "Si", "N", "N", "Si", "N", "C", "C", "C", "C", "C", "C", "C", "C", "C", "C", "C", "C", "C", "C", "C", "C", "C", "C", "C", "C", "C", "C", "C", "C", "C", "C", "C", "C", "C", "C", "C", "C", "C", "C", "C", "C", "C", "C", "C", "C", "C", "C", "C", "C", "C", "C", "C", "C", "C", "C", "C", "C", "C", "C", "C", "C", "C", "C", "C", "C", "C", "C", "C", "C", "C", "C", "C", "C", "C", "C", "C", "C", "C", "C", "C", "C", "C", "C"], "positions_A": [[-0.373, 0.924, 21.156], [-0.373, 2.594, 22.406], [-0.373, 2.594, 24.141], [1.073, 1.759, 24.634], [-0.373, 2.594, 19.906], [-0.373, 2.594, 18.172], [1.072, 1.758, 17.68], [-1.819, 3.429, 21.156], [-1.819, 5.098, 22.407], [-1.819, 5.098, 24.141], [-0.373, 4.264, 24.634], [-1.819, 5.098, 19.905], [-1.818, 5.098, 18.171], [-0.372, 4.264, 17.68], [-3.265, 5.933, 21.156], [-3.265, 7.603, 22.407], [-3.265, 7.603, 24.141], [-1.819, 6.768, 24.634], [-3.265, 7.603, 19.905], [-3.264, 7.602, 18.171], [-1.818, 6.768, 17.68], [2.519, 0.924, 21.156], [2.519, 2.594, 22.407], [2.519, 2.594, 24.141], [3.965, 1.759, 24.634], [2.518, 2.594, 19.905], [2.518, 2.594, 18.171], [3.964, 1.759, 17.68], [1.073, 3.429, 21.156], [1.073, 5.098, 22.407], [1.073, 5.098, 24.141], [2.519, 4.264, 24.634], [1.073, 5.099, 19.905], [1.073, 5.099, 18.171], [2.519, 4.264, 17.68], [-0.373, 5.933, 21.156], [-0.373, 7.603, 22.407], [-0.373, 7.603, 24.141], [1.073, 6.768, 24.634], [-0.373, 7.603, 19.905], [-0.373, 7.603, 18.171], [1.073, 6.769, 17.68], [5.411, 0.924, 21.156], [5.41, 2.594, 22.407], [5.411, 2.594, 24.141], [6.857, 1.759, 24.634], [5.41, 2.594, 19.905], [5.41, 2.594, 18.171], [6.856, 1.76, 17.68], [3.964, 3.429, 21.156], [3.965, 5.098, 22.407], [3.965, 5.098, 24.141], [5.411, 4.264, 24.634], [3.965, 5.098, 19.906], [3.965, 5.098, 18.172], [5.411, 4.264, 17.68], [2.519, 5.933, 21.156], [2.519, 7.603, 22.407], [2.519, 7.603, 24.141], [3.965, 6.768, 24.634], [2.519, 7.603, 19.905], [2.519, 7.603, 18.171], [3.965, 6.768, 17.68], [0.251, -0.024, 14.391], [2.586, 0.554, 14.423], [0.918, 2.288, 14.388], [-0.75, 4.021, 14.385], [-2.419, 5.755, 14.402], [4.923, 1.132, 14.416], [3.254, 2.866, 14.4], [1.586, 4.599, 14.388], [-0.083, 6.333, 14.418], [7.258, 1.71, 14.383], [5.59, 3.444, 14.388], [3.922, 5.177, 14.384], [2.253, 6.911, 14.396], [3.588, 6.526, 14.384], [-2.753, 7.104, 14.409], [-0.083, 1.325, 14.386], [6.925, 3.058, 14.384], [5.256, 4.792, 14.386], [3.922, 0.168, 14.43], [2.253, 1.903, 14.407], [0.584, 3.636, 14.385], [-1.084, 5.37, 14.406], [6.258, 0.746, 14.4], [4.59, 2.48, 14.404], [2.921, 4.214, 14.384], [1.252, 5.947, 14.402], [0.0, 0.0, 11.081], [2.336, 0.578, 11.081], [0.667, 2.312, 11.081], [-1.001, 4.046, 11.081], [-2.669, 5.779, 11.081], [4.672, 1.156, 11.081], [3.003, 2.89, 11.081], [1.335, 4.624, 11.081], [-0.334, 6.357, 11.081], [7.007, 1.734, 11.081], [5.339, 3.468, 11.081], [3.67, 5.202, 11.081], [2.002, 6.935, 11.081], [7.341, 0.385, 11.081], [1.001, 0.963, 11.081], [-0.667, 2.697, 11.081], [-2.336, 4.431, 11.081], [4.672, 6.165, 11.081], [3.337, 1.541, 11.081], [1.668, 3.275, 11.081], [0.0, 5.009, 11.081], [-1.668, 6.743, 11.081], [5.672, 2.119, 11.081], [4.004, 3.853, 11.081], [2.336, 5.587, 11.081], [0.667, 7.321, 11.081], [0.0, 0.0, 7.756], [2.336, 0.578, 7.756], [0.667, 2.312, 7.756], [-1.001, 4.046, 7.756], [-2.669, 5.779, 7.756], [4.672, 1.156, 7.756], [3.003, 2.89, 7.756], [1.335, 4.624, 7.756], [-0.334, 6.357, 7.756], [7.007, 1.734, 7.756], [5.339, 3.468, 7.756], [3.67, 5.202, 7.756], [2.002, 6.935, 7.756], [3.337, 6.55, 7.756], [-3.003, 7.128, 7.756], [-0.334, 1.348, 7.756], [6.674, 3.082, 7.756], [5.005, 4.816, 7.756], [3.67, 0.193, 7.756], [2.002, 1.926, 7.756], [0.334, 3.66, 7.756], [-1.335, 5.394, 7.756], [6.006, 0.771, 7.756], [4.338, 2.504, 7.756], [2.669, 4.238, 7.756], [1.001, 5.972, 7.756]]}}], "run_times": ["starting structure from the learned potential PET-MAD, 2 runs (45 to 141 atoms): 56 to 185 s each on 16 vCPUs (AMD EPYC).", "r²SCAN+rVV10 relaxation in our DFT code (45 atoms): 327 s on 16 vCPUs (AMD EPYC).", "r²SCAN+rVV10 single point in our DFT code (45 atoms): 100 s on 16 vCPUs (Intel Xeon).", "r²SCAN+rVV10 single points on the whole and its two parts in our DFT code (45 atoms): 47 s on 16 vCPUs (AMD EPYC).", "r²SCAN+rVV10 relaxation in our DFT code (141 atoms): 420 s on 60 vCPUs (AMD EPYC).", "r²SCAN+rVV10 single point in our DFT code (141 atoms): 173 s on 60 vCPUs (AMD EPYC).", "r²SCAN+rVV10 single points on the whole and its two parts in our DFT code (141 atoms): 61 s on 60 vCPUs (AMD EPYC)."]}